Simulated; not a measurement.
{"formula": "BiCrO3", "space_group": "P2_1/c", "property": "magnetocrystalline anisotropy and orbital moments", "method": {"name": "r²SCAN with spin–orbit coupling, in the projected form, by second variation, without the spins' canting", "program": "dft", "known_error": "On insulators with first-row d³ or high-spin d⁵ ions in our tests, it missed the measured anisotropy by up to 0.35 meV per magnetic atom. On eight of those in the DFT code, second variation missed by up to 0.13 meV, which was half of that crystal's measured value, and gave the wrong sign for one with a tiny anisotropy. r²SCAN has no unique form for spins that can tilt. On 60 random magnets with small cells, in the DFT code but with older PAW data and coarser k-meshes, the spin–orbit part in its multicollinear form, which we trust less, differed from the projected form's by a median of 21%, and had the other sign for 6."}, "notes": ["Spin–orbit coupling is added to the collinear state by second variation. In r²SCAN the spin moments within atomic spheres are Cr ±2.32 μB. This calculation leaves out the U, so its moments and gap differ from the ground state's. Without spin–orbit coupling, and on a rough k-mesh, the gap is about 1.7 eV.", "With so heavy an element, second variation can be a third off a self-consistent result.", "The anisotropy is for 0 K, and includes the dipolar energy. We haven't tested the orbital moments against measurements.", "The remaining notes are on the crystal's structure and ground state.", "In our tests on oxides, the gap in r²SCAN with a U missed measured ones by 0.5 eV on average, and was about as often too wide as too narrow.", "With spin–orbit coupling a gap in r²SCAN+U is usually too narrow, so it needn't be nearer the real one than the gap without.", "r²SCAN+U can choose the wrong magnetic order, or give one to a crystal that really has none."], "caution": "Some of these results are doubtful; see the notes after them.", "values": {"anisotropy_constant_MJ_per_m3": 0.26, "anisotropy_energy_meV_per_magnetic_atom": 0.1, "easy_axis": "[1 0 0.35]", "hard_axis": "[−0.12 0 1]", "direction_is_clear_of_the_known_error": false, "orbital_moments_μB": {"spins along [1 0 0.35]": {"Cr": -0.031}, "spins along b": {"Cr": -0.033}}}, "structure": {"cell": {"a": 7.147, "b": 5.035, "c": 7.182, "beta": 104.08}, "sites": [["Bi", "4e", 0.1535, 0.2646, 0.1553], ["Cr", "4e", 0.4251, 0.7531, 0.0571], ["O", "4e", 0.1691, 0.6188, 0.5473], ["O", "4e", 0.3114, 0.0936, 0.4403], ["O", "4e", 0.4388, 0.5667, 0.3117]], "relaxed_in": "r²SCAN+U (U = 1 eV on Cr)", "starting_structure": "a calculated one from the Alexandria database"}, "ground_state": {"method": "r²SCAN+U", "program": "dft", "energy_above_hull_meV_per_atom": 42, "magnetic_order": "antiferromagnetic"}, "notes_on_the_results": {"notes": ["In the calculated order, spins are opposed in all of the Cr–Cr pairs at 2.90 Å and in all at 2.96 Å. The real crystal's pattern can be another.", "The easiest direction comes out as [1 0 0.35]. Spins along b cost 0.100 meV per magnetic atom more, and along [−0.12 0 1], the hardest, 0.377. The barrier between the first two is K = 0.256 MJ/m³, to within about 0.001 from the k-points and their smearing. In our tests on insulators semilocal functionals have missed by as much as this K, so which direction is easiest is in some doubt.", "In meV per magnetic atom, the energy along b less that along [1 0 0.35] is made of +0.070 from spin–orbit coupling in second variation and +0.030 from the dipolar fields between the atoms (without a sample's shape). Half the change in each element's spin–orbit energy is Bi +0.057, Cr +0.025, O +0.003. That splits what two elements cause together equally between them, and would add up to the first part if second order were exact.", "Orbital moments are means over a site's atoms, projected on orthogonalised (Löwdin) atomic orbitals, in second variation, and positive where parallel to the atom's spin.", "The dipolar part is summed over the spin density of the run without spin–orbit coupling. It leaves out each atom's field on itself, taking an atom to be all the points that lie nearest to it. With touching spheres as the atoms, it would be +0.029 meV per magnetic atom, in place of +0.030.", "In its projected form, r²SCAN sees the spin density only along the direction that is being tested, so a tilt of the spins away from that direction has no exchange field. Symmetry lets the spins cant when they lie along some of these directions. The projected form leaves out the energy of that canting, which can exceed the whole anisotropy, and reverse its sign. Second variation in the multicollinear form, which includes canting but can also give an ion a false anisotropy, above all one of spin ½, would make the whole energy along b less that along [1 0 0.35] +0.133 meV per magnetic atom, in place of +0.100.", "The finest k-mesh has 400 points, with a smearing of 0.05 eV. The directions are compared by their free energies at that smearing. The PAW data and the cutoff, of 594 eV, are the defaults of the DFT code.", "The remaining notes are on the crystal's structure and ground state.", "Another structure of this formula, one from the Materials Project in space group Pnma, lies 22 meV per atom below the crystal.", "Another structure of this formula, a measured one (COD 4004038) in space group C2/c, lies 22 meV per atom below the crystal."]}, "run_times": {"this_property": ["r²SCAN single point (20 atoms, 50 k-points, spin-polarised): 93 s on 4 vCPUs (Intel Xeon).", "NumPy and SciPy, dipolar sum over the spin density: 28 s on 4 vCPUs (Intel Xeon).", "r²SCAN single point with force-theorem magnetic anisotropy, continued from the converged state, 3 runs (20 atoms, 50 k-points, spin-polarised): from 2.9 min to 10 min (400-point k-mesh for the non-self-consistent bands) on 4 vCPUs (Intel Xeon), summing to 21 min.", "Together these used 92 vCPU-minutes."]}}